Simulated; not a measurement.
{"formula": "CaMg2Ti2O7", "space_group": "Cmc2_1", "property": "refractive index and optical absorption", "method": {"name": "r²SCAN by independent particles, moved to HSE06's gap, without excitons, local fields, phonons or spin–orbit coupling", "program": "dft", "known_error": "In our tests on 54 crystals with direct gaps over 1.2 eV, it missed the refractive index measured below the gap by 3% on average, while Abbe numbers were about a quarter too high, and absorption near the edge was often only half the measured."}, "notes": ["The onsets share the error of HSE06's gap. In our tests on 35 oxides of early transition metals to which it gave over 4 eV, HSE06's gap was always wider than the measured one, mostly an edge of absorption, by 1.0 eV on average.", "The remaining notes are on the crystal's structure and ground state.", "In a wide-gap oxide of Ti, V, Nb, Ta, Mo or W, the gap in r²SCAN is typically 0 to 15% below the measured edge of absorption, by our tests."], "structure": {"cell": {"a": 17.934, "b": 5.277, "c": 5.393}, "sites": [["Ca", "4a", 0, 0.2367, 0], ["Mg", "8b", 0.1943, 0.2155, 0.114], ["Ti", "8b", 0.109, 0.2531, 0.5596], ["O", "4a", 0, 0.329, 0.5679], ["O", "8b", 0.0895, 0.0548, 0.2451], ["O", "8b", 0.1279, 0.4316, 0.8657], ["O", "8b", 0.2092, 0.1479, 0.4969]], "relaxed_in": "r²SCAN", "starting_structure": "a calculated one from the Open Quantum Materials Database"}, "values": {"refractive_index_at_long_wavelengths": 2.1, "electronic_permittivity": 4.43, "refractive_index_at_589_nm": 2.17, "birefringence_at_long_wavelengths": 0.001, "birefringence_at_589_nm": 0.005, "abbe_number": 22, "onset_of_direct_absorption_at_1_per_μm_eV": 4.27, "onset_above_band_gap_eV": 0.06, "onset_of_direct_absorption_at_10_per_μm_eV": 4.64, "direct_absorption_at_589_nm_per_μm": 0, "efficiency_of_an_ideal_solar_cell_0.5_μm_thick_by_direct_absorption_percent": 0.0}, "ground_state": {"method": "r²SCAN", "program": "dft", "energy_above_hull_meV_per_atom": 51, "magnetic_order": "none"}, "notes_on_the_results": {"notes": ["Every transition is moved up by 1.19 eV, which makes the least direct gap 4.23 eV, as in HSE06. That is also its band gap, to within 0.02 eV.", "The transition across r²SCAN's least direct gap, at Γ, is weak: its Kane energy 2|p|²/m is 0.46 eV, as a mean over polarisations (0.01 along a, 0.00 along b and 1.4 along c). That is summed over the 2 transitions within about 0.03 eV of the lowest. The first transition at that point whose mean Kane energy is 1 eV or more lies 0.32 eV higher.", "Some polarisation reaches 1 per μm at 4.23 eV, and at 4.51 eV all of them do, a spread of 0.28 eV. By axis, it is first reached at 4.51 eV along a, 4.31 eV along b and 4.23 eV along c.", "Up to 11 eV, the mean ε₂, smoothed, has peaks of 6.8 at 5.9 eV and 4.2 at 7.5 eV."]}, "run_times": {"this_property": ["HSE06 single point with band energies (24 atoms, 36 k-points, bands at 4 k-points): 47 s on 16 vCPUs (AMD EPYC).", "r²SCAN single point with independent-particle optics, 2 runs (24 atoms, 72 k-points): 45 s (1 k-point for the optics, 65 empty bands) and 11 min (91 empty bands) on 4 vCPUs (AMD EPYC).", "Together these used 60 vCPU-minutes."]}}